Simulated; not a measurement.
{"property": "capture of carriers at a defect's level", "host": "β-Si₃N₄", "formula": "Si3N4", "space_group": "P6_3/m", "defect": "C on a site of Si next to a vacancy of N", "symbol": "C_Si–v_N", "level": "(0/-1)", "lies_on": "site 1 of N's 2 kinds (3 Si at a mean 1.73 Å in the crystal)", "method": "Every value is calculated by DFT, and not measured, in our plane-wave PAW DFT code. Each is under its method's name: the screened hybrid HSE06; DD-r²SCAN, which is r²SCAN with a share of 1/ε∞ = 0.248 of unscreened exact exchange; the middle-range hybrid HISS; or plain r²SCAN, whose gap is too narrow. The cell has 168 sites, on r²SCAN's lattice, with one mean-value k-point and smooth cutoffs centred on 480 eV (HSE06 and HISS) and 510 eV (DD-r²SCAN and r²SCAN). Each charge's start came from a search of many sites, shapes and spins in r²SCAN and HSE06, on an earlier build. HSE06 relaxed those starts. To find two states that a downhill path joins, one charge's structure is then given the other charge and relaxed. Each method relaxed both states at those spins, and followed each along the line through the minima, with closed shells kept unpolarised. Lower electronic states were searched for at both minima's structures, and not at the other points. The points take a looser SCF tolerance than the default, which moved a test's energy by under 0.2 meV. Where the carrier leaves its orbital on the defect, the difference of the two curves is extended as a straight line. Levels have Kumagai and Oba's correction (Phys. Rev. B 89, 195205), and count from that method's own band edges. The ions beyond the cell are added, as a second vibration that a point charge displaces, to the relaxation energies, Huang–Rhys factors, light, barriers and cross-sections. Cross-sections follow Alkauskas, Yan and Van de Walle (Phys. Rev. B 90, 075202), on each method's anharmonic curves. All take HSE06's electron–phonon coupling with the bands within 26 meV of the edge, uncorrected for the cell's charge, and a point charge's Sommerfeld factor at HSE06's harmonic mean mass. That analysis is by our own code. There is no spin–orbit coupling, dispersion term, vibrational entropy or narrowing of the gap by vibrations.", "lab_check": {"result": "This kind missed most of the marks that were set before it was compared with measurements. Only its levels passed. The figures are HSE06's, mostly for Si, Ge and GaN, and no gate oxide or silicon nitride was checked.", "levels": "Passed in HSE06 and DD-r²SCAN, and missed in the other two. 55 of 57 were found, and missed by 0.13 eV on average (10% of the gap), and by up to 0.67. DD-r²SCAN's missed by 0.13, HISS's by 0.18 and r²SCAN's by 0.28. Differences within a host missed by 0.14 eV, which is 90% of their mean size, though those over 0.2 eV had the right sign in 93% of pairs. The only three in oxides (Ga₂O₃ and ZnO) were all about 0.4 eV too shallow (34 to 71% of their depth). HSE06's gaps of GaN and AlN are 8% too narrow, and the other hybrids' 5 to 16% too wide. Oxides' gaps may be further off.", "relaxation_energies": "Missed. 20 were too large by 0.17 eV on average (53% of the measured mean), as an offset and not a factor, and the other hybrids' were larger still. In GaN about 0.07 eV of that comes from how the measured ones are defined. Changes within a host were good to 28%, and those over 0.1 eV had the right sign in 96% of pairs. Ten phonon energies were 37% too low, largely as they leave out the ions beyond the cell.", "light": "Missed. All 16 energies were too low, by 0.45 eV on average (17%; DD-r²SCAN's missed by 12% and HISS's by 11%) and by up to 1.3 in ZnO, though changes over 0.2 eV within a host all had the right sign. Ten widths in GaN were within 11% on average, but their order was unreliable.", "cross_sections": "Missed badly. 30 of 44 got a value. The 16 that release under three times their relaxation energy were off by a median factor of 10, and by up to 10⁵. The other 14 were off by a median factor of about 6,000, and by up to 10¹⁰ or more, nearly all too low, as were all 7 at attractive centres.", "barriers": "Missed. The cross-sections' own had a value for only 11, which missed by 0.02 eV on average, or as much as their size. Of the 16 classical barriers on the curves, 8 were under 0.1 eV, and the rest were 0.12 to 2.3 eV. So a high barrier or a small cross-section here doesn't show that the real capture is slow."}, "known_error": "A random sample, of 69 levels of 25 defects, was repeated in HSE06 in a cell about twice as large, at one k-point. In gaps over 2 eV the levels moved by 0.3% of the gap on average, the relaxation energies by 1.5% of their mean and the barriers by 5% of theirs. In narrower gaps those were 1.3%, 7% and 27%, the last mostly in a few cases. Cross-sections typically moved under twofold, but at worst by over 10⁵ (in Ge). By the later, fuller set of those repeats, about one in nine distances between the minima, and one in seven Huang–Rhys factors, moved by 10% or more. Searching 26 crossings in all coordinates changed their barriers by about 20% of their mean, and lowered 5 by over 0.1 eV. In a small cell, VASP's HSE06 repeated 172 sums of the two relaxation energies to 0.3% of their mean in the wider gaps, and to 0.5% in the narrower. In one more it ended in another electronic state, and was 55% higher. A barrier that rests on an extended curve is rough. Searching 61 defects again, with three times the random moves, found a lower state at 7 of their 183 stable charges (4%).", "definitions": "Q is the mass-weighted distance along the straight line from the higher charge's minimum (x = 0) to the lower's (x = 1). A charge's relaxation energy is its energy at the other's structure above its own minimum. Its phonon energy is from the cell's curvature along Q about that minimum, and its Huang–Rhys factor counts the phonons in its relaxation. A barrier on the curves is the least classical energy at which the two states meet, with the carrier at its band's edge. Tunnelling or a crossing off the line can make a real activation energy far lower, and a repulsive centre's field adds to it. Marcus's is (released − λ)²/4λ, for the mean relaxation energy λ, where the two are within twofold. A capture is inverted if it releases more than the final charge's relaxation energy. Light's energies are vertical ones, between the level and that band's edge. They're given where they lie in the gap and both charges keep the carrier on the defect, and don't show that it glows. A width is at half height, for a Gaussian. It takes one vibration along the line for all those in the cell, and so is narrower than they would give wherever soft and stiff ones both take part. A cross-section is for direct capture by many phonons alone, into one final structure, and is the coefficient over √(3kT/m), with the density-of-states mass. It leaves out capture through excited or hydrogen-like states, other vibrations, Auger capture and light, so a real one can be far larger. The carrier is taken to be in its band, though many oxides trap holes by themselves. A host's atom between the sites, with an empty site beside it, has sometimes just swung aside by about 1 Å, with its bonds whole. A small v is a vacancy.", "notes_with_values_in_HSE06_unless_they_name_another_method": ["Some of these results are doubtful; see the notes after them."], "band_gap_eV": {"HSE06": 5.77, "DD-r²SCAN": 6.95, "HISS": 6.62, "r²SCAN": 4.99}, "level_above_valence_band_eV": {"HSE06": 4.02, "DD-r²SCAN": 4.73, "HISS": 4.74, "r²SCAN": 3.37}, "distance_between_the_minima_u½Å": {"HSE06": 2.74, "DD-r²SCAN": 1.97, "HISS": 1.73, "r²SCAN": 2.63}, "longest_move_of_an_atom_Å": {"HSE06": 0.35, "DD-r²SCAN": 0.33, "HISS": 0.32, "r²SCAN": 0.35}, "part_of_each_relaxation_energy_from_ions_beyond_the_cell_eV": 0.21, "states": [{"charge": 0, "net_spin_μB": 1, "structure_in_HSE06": "One C lies 0.47 Å from a 4-fold site of Si, with 3 N at 1.45 to 1.46 Å. A 3-fold site of N is empty, 2.19 Å from the C.", "relaxation_energy_eV": {"HSE06": 1.73, "DD-r²SCAN": 1.57, "HISS": 1.51, "r²SCAN": 1.64}, "phonon_energy_meV": {"HSE06": 39, "DD-r²SCAN": 49, "HISS": 52, "r²SCAN": 40}, "Huang_Rhys_factor": {"HSE06": 40.0, "DD-r²SCAN": 30.0, "HISS": 26.0, "r²SCAN": 37.0}}, {"charge": -1, "net_spin_μB": 0, "structure_in_HSE06": "One C lies on a 4-fold site of Si, with 3 N at 1.51 to 1.57 Å. A 3-fold site of N is empty, 1.87 Å from the C. Of the host's other atoms, these have drawn together: Si–Si from 3.00 to 2.44 Å.", "relaxation_energy_eV": {"HSE06": 1.2, "DD-r²SCAN": 1.28, "HISS": 1.27, "r²SCAN": 1.19}, "phonon_energy_meV": {"HSE06": 41, "DD-r²SCAN": 57, "HISS": 64, "r²SCAN": 42}, "Huang_Rhys_factor": {"HSE06": 26.0, "DD-r²SCAN": 21.0, "HISS": 18.0, "r²SCAN": 25.0}}], "electron_capture": {"reaction": "C_Si–v_N(0) + e⁻ → C_Si–v_N(-1)", "centre": "neutral", "energy_released_eV": {"HSE06": 1.74, "DD-r²SCAN": 2.22, "HISS": 1.89, "r²SCAN": 1.62}, "barrier_on_the_curves_eV": {"DD-r²SCAN": "not found, as the level stops moving"}, "Marcus's_barrier_eV": {"HSE06": 0.01, "DD-r²SCAN": 0.11, "HISS": 0.05, "r²SCAN": 0.01}, "emitted_light_eV": {"HSE06": 0.55, "DD-r²SCAN": 0.94, "HISS": 0.62, "r²SCAN": 0.43}, "its_width_at_0_K_eV": {"DD-r²SCAN": 0.55}, "absorbed_light_that_frees_the_carrier_eV": {"HSE06": 3.47, "DD-r²SCAN": 3.8, "HISS": 3.4, "r²SCAN": 3.26}, "doubts_on_the_cross_section": "With the coupling at C_Si–v_N(0) instead, HSE06 gives 2.2e-16 cm².", "direct_multiphonon_cross_section_at_300_K_cm²": {"HSE06": 6.5e-15, "HISS": 3.4e-15, "r²SCAN": 1.6e-14}, "its_range_among_the_hybrids_in_decades": 0.3, "in_HSE06": {"coupling_eV_per_u½Å": 0.079, "coupling_taken_at": "C_Si–v_N(-1)", "Sommerfeld_factor_at_300_K": 1.0, "coefficient_at_300_K_cm³_per_s": 9e-08, "cross_section_cm²": {"150 K": 7.6e-15, "450 K": 6.7e-15}, "its_activation_energy_near_300_K_eV": 0.0}}, "hole_capture": {"reaction": "C_Si–v_N(-1) + h⁺ → C_Si–v_N(0)", "centre": "attractive", "energy_released_eV": {"HSE06": 4.02, "DD-r²SCAN": 4.73, "HISS": 4.74, "r²SCAN": 3.37}, "barrier_rests_on_an_extended_curve_in": "HSE06, DD-r²SCAN and HISS", "barrier_on_the_curves_eV": {"DD-r²SCAN": "over 2.5", "HISS": "over 2.5"}, "Marcus's_barrier_eV": {"HSE06": 1.12, "DD-r²SCAN": 1.91, "HISS": 2.02, "r²SCAN": 0.67}, "emitted_light_eV": {"HSE06": 2.3, "DD-r²SCAN": 3.16, "HISS": 3.23, "r²SCAN": 1.73}, "its_width_at_0_K_eV": {"HSE06": 0.7, "DD-r²SCAN": 0.76, "HISS": 0.78, "r²SCAN": 0.68}, "absorbed_light_that_frees_the_carrier_eV": {"HSE06": 5.22, "DD-r²SCAN": 6.01, "HISS": 6.0, "r²SCAN": 4.56}, "doubts_on_the_cross_section": "An attractive centre often captures much faster through its hydrogen-like states.", "direct_multiphonon_cross_section_at_300_K_cm²": {"HSE06": 1.1e-21, "DD-r²SCAN": "under 1e-24", "HISS": "under 1e-24", "r²SCAN": 8.2e-19}, "in_HSE06": {"coupling_eV_per_u½Å": 0.019, "coupling_taken_at": "C_Si–v_N(0)", "Sommerfeld_factor_at_300_K": 21.0, "coefficient_at_300_K_cm³_per_s": 1.3e-14, "cross_section_cm²": {"150 K": 3.7e-22, "450 K": 5.5e-21}, "its_activation_energy_near_300_K_eV": 0.08}}, "agreement_between_methods": {"the_level_lies": {"in the gap's upper half": "HSE06, DD-r²SCAN, HISS and r²SCAN"}, "the_lower_barrier_on_the_curves_is": {"the electron's": "HSE06, HISS and r²SCAN"}, "the_electron's_capture_is": {"inverted": "HSE06, DD-r²SCAN, HISS and r²SCAN"}, "the_hole's_capture_is": {"inverted": "HSE06, DD-r²SCAN, HISS and r²SCAN"}, "range_of_λ_among_the_hybrids_as_percent_of_its_mean": 5}, "atoms_in_HSE06": {"orbital_that_takes_the_carrier": "By Löwdin's projections at x = 0.5 and one k-point, which can make like atoms differ, it has 53% on C1 (mostly p) and 10% on N1 (mostly p), and 1% on the half of the atoms that is furthest from the defect.", "bonds_and_near_distances_that_change_most_Å_from_0_to_-1": ["Si2–C1 3.288 → 2.622", "Si1–C1 3.341 → 3.157", "Si2–N6 1.750 → 1.916", "Si1–Si2 2.575 → 2.441", "N2–C1 1.459 → 1.565", "N3–C1 1.459 → 1.565", "Si2–N5 1.767 → 1.821", "Si2–N4 1.767 → 1.821"], "shortest_distances_between_a_vacancy's_neighbours_Å": ["Si–Si 2.57 → 2.44 (3.00 in the perfect crystal)", "Si–C 3.29 → 2.62 (3.00 in the perfect crystal)", "Si–C 3.34 → 3.16 (3.00 in the perfect crystal)"], "columns": "atom | place at x = 0, in Å from the defect's middle | move to x = 1, in Å | moments at x = 0 and 1, in μB | Bader charges likewise", "nearest_atoms": ["C1 | -0.10 -1.09 0.00 | 0.14 0.32 0.00 | 0.51 0.00 | 1.00 0.57", "N1 | 1.32 -1.40 0.00 | 0.02 -0.15 0.00 | 0.10 0.00 | -1.93 -1.99", "N2 | -0.80 -1.26 1.27 | 0.02 0.10 0.01 | 0.07 0.00 | -1.91 -1.95", "N3 | -0.80 -1.26 -1.27 | 0.02 0.10 -0.01 | 0.07 0.00 | -1.91 -1.95", "Si1 | -1.06 2.11 0.00 | -0.05 0.06 0.00 | 0.02 0.00 | 2.37 2.30", "Si2 | 1.49 1.79 0.00 | -0.24 -0.23 0.00 | 0.02 0.00 | 2.37 2.27", "N4 | 2.43 1.29 1.41 | -0.07 -0.08 -0.01 | 0.00 0.00 | -2.38 -2.37", "N5 | 2.42 1.29 -1.42 | -0.07 -0.08 0.01 | 0.00 0.00 | -2.38 -2.37", "N6 | 1.54 3.54 -0.01 | -0.04 -0.08 0.00 | 0.01 0.00 | -2.39 -2.35"]}, "curves_in_HSE06": {"columns": "x | Q in u½Å | the cell's energy in eV above its own minimum, of C_Si–v_N(0) | of C_Si–v_N(-1). Brackets mark a point that the curve leaves out, as one charge's electrons are changing their state there or before it, and a dash one that wasn't obtained.", "points": ["-1.42 | -3.90 | 2.613 | (4.098)", "-1.05 | -2.87 | 1.407 | (2.905)", "-0.67 | -1.85 | 0.588 | 2.019", "-0.31 | -0.85 | 0.128 | 1.411", "0.00 | 0.00 | 0.000 | 0.991", "0.25 | 0.69 | 0.090 | 0.644", "0.50 | 1.37 | 0.372 | 0.322", "0.75 | 2.06 | 0.853 | 0.088", "1.00 | 2.74 | 1.521 | 0.000", "1.32 | 3.62 | 2.597 | 0.169", "1.60 | 4.38 | 3.664 | 0.621", "1.88 | 5.15 | (4.894) | 1.433", "2.15 | 5.88 | – | 2.669"]}, "host_crystal": {"primitive_cell_Å": ["0.0000 0.0000 -2.9061", "3.8027 -6.5865 0.0000", "-7.6055 0.0000 0.0000"], "supercell_matrix": [[0, 2, 1], [0, 1, -1], [-4, -1, 0]], "nearest_image_Å": 13.2, "means_over_directions_in_r²SCAN": {"optical_permittivity": 4.02, "static_permittivity": 7.75, "mean_longitudinal_optical_phonon_meV": 130}, "masses_of_one_band_and_valley_in_HSE06": {"electron": {"density_of_states": 0.71, "harmonic_mean": 0.47}, "hole": {"density_of_states": 1.0, "harmonic_mean": 0.96}}}, "notes_on_the_results": {"notes_with_values_in_HSE06_unless_they_name_another_method": ["This C_Si–v_N(-1) lies 0.37 eV above the lowest that was found at that charge, which lies on site 2 of N's 2 kinds (3 Si at a mean 1.74 Å in the crystal). The level between the two charges' lowest states, which needs a change of site, is at 3.65 eV from the valence band's edge.", "In DD-r²SCAN the level stops moving along the line before it reaches the conduction band. An excited state, which an extended curve may follow, or other motions could still take it there, so this doesn't show that electrons are captured slowly."]}, "run_times": ["HSE06 relaxation and search for lower electronic states in our DFT code, 4 runs (167 atoms): 16 to 22 s each on one H100.", "HSE06 in our DFT code: both charges' relaxations, the points of both curves, and the searches for lower electronic states (167 atoms): 121 s on one H100.", "HSE06 relaxation of the perfect supercell, and band edges in the primitive cell, in our DFT code (168 atoms): 27 s on one H200.", "HSE06 electron–phonon couplings with the band edges in our DFT code (167 atoms): 101 s on one H100.", "DD-r²SCAN in our DFT code: both charges' relaxations, the points of both curves, and the searches for lower electronic states (167 atoms): 165 s on one H100.", "DD-r²SCAN relaxation of the perfect supercell, and band edges in the primitive cell, in our DFT code (168 atoms): 17 s on one H200.", "HISS in our DFT code: both charges' relaxations, the points of both curves, and the searches for lower electronic states (167 atoms): 166 s on one H100.", "HISS relaxation of the perfect supercell, and band edges in the primitive cell, in our DFT code (168 atoms): 37 s on one H200.", "r²SCAN in our DFT code: both charges' relaxations, the points of both curves, and the searches for lower electronic states (167 atoms): 469 s on 32 vCPUs (AMD EPYC 9755).", "r²SCAN relaxation of the perfect supercell, and band edges in the primitive cell, in our DFT code (168 atoms): 12 s on 32 vCPUs (AMD EPYC)."]}